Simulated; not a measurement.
{"formula": "Mg2Au4AlSn", "space_group": "R-3m", "property": "Mössbauer parameters", "of": {"nucleus": "197Au"}, "method": {"name": "r²SCAN", "program": "dft", "known_error": "Those of linear gold(I) were 11 to 38% too small, and those of square-planar gold(III) up to 1.9 mm/s off, most of all where the measured one is near zero."}, "notes": ["Spin–orbit coupling is left out, which can move the gradients at and beside Au and Sn. In our tests it moved some heavy elements' by next to nothing, and Bi's in Bi₂Se₃ by over half.", "The line was fitted to shifts from −1.47 to +2.45 mm/s, so one outside that range may be further off."], "caution": "Some of these results are doubtful; see the notes after them.", "values": {"sites": {"Au1": {"isomer_shift_mm_per_s": null, "quadrupole_splitting_mm_per_s": 0.08}, "Au2": {"isomer_shift_mm_per_s": null, "quadrupole_splitting_mm_per_s": 0.95, "Vzz_1e21_V_per_m2": 8.97, "asymmetry": 0, "Vzz_axis": "along c (towards a neighbouring Mg)"}}}, "structure": {"cell": {"a": 4.629, "c": 23.426}, "sites": [["Mg", "6c", 0, 0, 0.2484], ["Au", "6c", 0, 0, 0.1137], ["Au", "6c", 0, 0, 0.3644], ["Al", "3a", 0, 0, 0], ["Sn", "3b", 0, 0, 0.5]], "relaxed_in": "r²SCAN", "starting_structure": "a calculated one from the Alexandria database"}, "ground_state": {"method": "r²SCAN", "program": "dft", "energy_above_hull_meV_per_atom": 75, "magnetic_order": "none"}, "notes_on_the_results": {"notes": ["The parameters are for atoms at rest. Velocities are for the γ ray of 77.3 keV. The splitting has the sign of eQVzz, for the ground level's tabulated quadrupole moment Q of +547 mb (Stone, IAEA, INDC(NDS)-0833, 2021). A site's number counts its element's sites in the structure's order.", "At Au1 the isomer shift comes out as +4.90 mm/s.", "At Au1, a coarser mesh of k-points changes the quadrupole splitting by 0.03 mm/s.", "So its gradient, in 10²¹ V/m², isn't given as a value: Vzz = +0.74 along c (towards a neighbouring Al) and η = 0.", "At Au2 the isomer shift comes out as +3.13 mm/s.", "By Löwdin's projections in the DFT code, Au1's d orbitals hold 9.73 electrons, and dxy + dx²−y² − (dxz + dyz)/2 − dz² is +0.01, with z along the axis of Vzz; Au2's d orbitals hold 9.73 electrons, and dxy + dx²−y² − (dxz + dyz)/2 − dz² is −0.03, with z along the axis of Vzz. These counts move charge from anions to cations, so they compare only between sites with like neighbours, and to about 0.03 electron. A positive imbalance makes Vzz more positive, but uneven p orbitals, which aren't counted, often outweigh it.", "The isomer shift is against a source in Pt, from the density at the nucleus by a straight line that is fitted to the measured shifts of 12 sites. It misses those by nearly a fifth of their range, so the shift isn't given as a value."]}, "run_times": {"this_property": ["r²SCAN single point with electric field gradients (8 atoms, 2,916 k-points): 74 s on 4 vCPUs (Intel Xeon).", "r²SCAN single point with electric field gradients on a coarser k-mesh as a check (8 atoms, 1,372 k-points): 36 s on 4 vCPUs (Intel Xeon).", "r²SCAN single point (8 atoms, 722 k-points): 19 s on 4 vCPUs (AMD EPYC).", "Together these used 8.6 vCPU-minutes."]}}